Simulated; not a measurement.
{"formula": "Sr2Ac2S5", "space_group": "Cmce", "property": "electric field gradients and quadrupole couplings", "method": {"name": "r²SCAN+rVV10", "program": "dft", "known_error": "In our tests on 74 crystals, 83 quadrupole couplings of various elements lay typically 10% from the measured ones, and within 25% four times in five, though small ones can be far off."}, "notes": ["The gradients are for atoms at rest. Vzz is the tensor's principal value of largest size. A coupling is the size of eQVzz/h, for the isotope's tabulated quadrupole moment Q (Stone, IAEA, INDC(NDS)-0833, 2021). A site's number counts its element's sites in the structure's order.", "We haven't compared a gradient at Ac with measurement, so the known error doesn't cover it.", "The values leave out spin–orbit coupling.", "The remaining notes are on the crystal's structure and ground state.", "The gap in r²SCAN+rVV10 is typically 20 to 30% too narrow, by our tests."], "caution": "Some of these results are doubtful; see the notes after them.", "values": {"sites": {"Sr": {"Vzz_1e21_V_per_m2": -6.33, "asymmetry": 0.88, "isotope": "87Sr", "quadrupole_coupling_size_MHz": 46.7, "highest_NQR_line_MHz": 7.27}, "Ac": {"Vzz_1e21_V_per_m2": 11.3, "asymmetry": 0.5}, "S1": {"Vzz_1e21_V_per_m2": -1.6, "asymmetry": 0.35, "Vzz_axis": "along a (towards a neighbouring Sr)", "isotope": "33S", "quadrupole_coupling_size_MHz": 2.68, "highest_NQR_line_MHz": 1.37}, "S2": {"Vzz_1e21_V_per_m2": -2.72, "asymmetry": 0.35, "Vzz_axis": "towards a neighbouring Ac", "isotope": "33S", "quadrupole_coupling_size_MHz": 4.57, "highest_NQR_line_MHz": 2.33}}}, "structure": {"cell": {"a": 14.649, "b": 8.069, "c": 8.128}, "sites": [["Sr", "8d", 0.2011, 0, 0], ["Ac", "8f", 0, 0.1581, 0.3408], ["S", "4a", 0, 0, 0], ["S", "16g", 0.1351, 0.1552, 0.6509]], "relaxed_in": "r²SCAN+rVV10", "starting_structure": "a calculated one from the Alexandria database"}, "ground_state": {"method": "r²SCAN+rVV10", "program": "dft", "energy_above_hull_meV_per_atom": 49, "magnetic_order": "none"}, "notes_on_the_results": {"notes": ["By Löwdin's projections, S1's p orbital along the axis of Vzz holds 1.60 electrons, and the two across it 1.53 each on average; S2's p orbital along the axis of Vzz holds 1.59 electrons, and the two across it 1.56 each on average. These counts move charge from anions to cations, so they compare only between sites with like neighbours, and to about 0.03 electron. In our tests an imbalance of under 0.2 electron followed the gradient poorly.", "Where the asymmetry is near 1, Vzz's sign and axis say little."]}, "run_times": {"this_property": ["r²SCAN+rVV10 single point with electric field gradients (18 atoms, 90 k-points): 16 s on 16 vCPUs (Intel Xeon).", "r²SCAN+rVV10 single point (18 atoms, 90 k-points): 35 s on 16 vCPUs (Intel Xeon).", "Together these used 14 vCPU-minutes."]}}